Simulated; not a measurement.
{"formula": "Cs2LiAmBr6", "space_group": "Fm-3m", "property": "effective masses", "method": {"name": "r²SCAN+rVV10 without spin–orbit coupling or phonons, as the bare bands' conductivity masses, averaged over each edge's carriers at 300 K", "program": "The DFT code and BoltzTraP2 26.3.1"}, "notes": ["The distance to the next band is the least at one k-point, among the states within 0.1 eV of the edge.", "The masses are averaged over magnetic domains.", "A density-of-states mass is that of one band with both spins which would hold as many carriers.", "The moments are held in their order, which a real crystal may have lost at 300 K. Another order, even of nearly the same energy, can halve or double a heavy mass.", "In reality an actinide's 5f bands are much changed by spin–orbit coupling and by correlation, which are left out, so the figures for any edge that is made of them are only a rough guide.", "The remaining notes are on the crystal's structure and ground state.", "Nearly all the compounds of Am from which the hull is built are copies of like elements' compounds, so a missing competing phase is likelier than usual.", "A partly filled 5f shell has several states in r²SCAN, and a calculation can end in one that is up to 0.1 eV per atom above the lowest, with another gap and another ranking of the magnetic orders. In our tests against measurement, r²SCAN bound trivalent americium too weakly, by about 0.8 eV for each Am atom, and tetravalent by 0.4. So it can make americium divalent where it really isn't.", "The ground state's moments on americium are the spins alone, without the orbital moments that spin–orbit coupling brings. In trivalent americium, the usual kind, the orbital moment cancels the spin, so americium may really have no moment.", "r²SCAN puts the filled 5f levels of americium too high and the empty ones too low, so the real gap may be much wider than r²SCAN's, as it was by 1.5 to 2 eV in our tests of three dioxides.", "r²SCAN+rVV10 can choose the wrong magnetic order, or give one to a crystal that really has none."], "caution": "Some of these results are doubtful; see the notes after them.", "structure": {"cell": {"a": 11.068}, "sites": [["Cs", "8c", 0.25, 0.25, 0.25], ["Li", "4a", 0, 0, 0], ["Am", "4b", 0.5, 0.5, 0.5], ["Br", "24e", 0.2438, 0, 0]], "relaxed_in": "r²SCAN+rVV10", "starting_structure": "a guess, made by putting other elements into another crystal's structure, with its cell estimated from like compounds, by learned potentials and a fit to DFT's volumes"}, "values": {"electron_mass_mₑ": 4.3, "electron_density_of_states_mass_mₑ": 2.7, "effective_density_of_conduction_states_at_300_K_per_cm3": 1.1e+20, "conduction_bottom_at": "L", "distance_to_the_next_conduction_band_of_its_spin_eV": 3.5, "distance_to_the_conduction_bottom_of_the_other_spin_eV": 2.67, "hole_mass_mₑ": 3.3, "hole_density_of_states_mass_mₑ": 5.9, "effective_density_of_valence_states_at_300_K_per_cm3": 3.6e+20, "valence_top_at": "L", "distance_to_the_next_valence_band_of_its_spin_eV": 0.0, "distance_to_the_valence_top_of_the_other_spin_eV": 0.89}, "ground_state": {"method": "r²SCAN+rVV10", "program": "dft", "energy_above_hull_meV_per_atom": 0, "magnetic_order": "ferromagnetic", "kind_of_order_is_decided_in_this_method": false}, "notes_on_the_results": {"notes": ["The gap of these bands, 0.41 eV, is well under HSE06's, 2.44, so their edges may be other states than the real ones, or have other shapes.", "The remaining notes are on the crystal's structure and ground state.", "The magnetic order is undecided, since the lowest states are too close to rank with confidence.", "A distortion to a lower symmetry strains the crystal by up to 1.0% and shifts atoms by up to 0.02 Å, which is averaged out in the structure that is given."], "on_the_method": {"known_error": "We have no test on magnets or on bands as narrow as its electrons' and holes', whose masses depend strongly on the functional, and whose real carriers often hop as small polarons."}}, "run_times": {"this_property": ["r²SCAN+rVV10 single point with band energies, 5 runs (10 atoms, 5×5×5 k-mesh, spin-polarised): from 22 s (bands at 36 k-points) to 1.8 min (bands at 320 k-points) on 16 vCPUs, summing to 5.0 min.", "BoltzTraP2, band interpolation and Boltzmann transport (10 atoms, 5 bands, 195 irreducible k-points): 5 s on 4 vCPUs (Intel Xeon).", "Together these used 80 vCPU-minutes."]}}